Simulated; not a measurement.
{"formula": "ZnIn2Se2S2", "space_group": "P1", "property": "point defect", "of": {"defect": "Se vacancy", "site": ["Se", "1a", 0.9236, 0.8591, 0.2698]}, "method": {"name": "HSE06 supercell at one k-point, with the atoms held where r²SCAN+rVV10 left them after a search in PBEsol, and corrected for its size", "program": "VASP 6.6.1, with our DFT code for the band gap and the permittivities, and pydefect 0.10.1 for the correction", "known_error": "Seven anion vacancies' levels were 0.5 eV from measured ones on average."}, "notes": ["Charges from +2 to −2 were calculated, in a supercell of 49 atoms whose images lie 10.5 Å apart. There, at one mean-value k-point, away from Γ, VASP relaxed 14 defect structures with PBEsol, and then, with r²SCAN+rVV10, the best at each charge that the defect held. A relaxation stops, often at its first step in the second functional, once it is predicted to gain under 4 meV more in the first or 8 meV in the second, and that gain is counted. One that runs out of steps may have up to 50 meV left. The size correction (after Kumagai and Oba) uses a static permittivity of 9.3 to 10.2 by axis. Of two sites it is on the one that is lowest at a charge of +2, by 0.01 eV in PBEsol. Its other charges were started only there, and on another site its levels may differ.", "The remaining notes are on the crystal's structure and ground state.", "The gap in r²SCAN+rVV10 is typically 20 to 30% too narrow, by our tests."], "values": {"host_band_gap_eV": 2.18, "stable_charges": [2, 0], "transition_levels": [{"charges": "+2/0", "above_valence_band_eV": 0.73, "below_conduction_band_eV": 1.45}]}, "structure": {"cell": {"a": 5.554, "b": 5.603, "c": 6.878, "alpha": 113.34, "beta": 113.83, "gamma": 89.97}, "sites": [["Zn", "1a", 0, 0, 0], ["In", "1a", 0.5019, 0.4864, 0.0034], ["In", "1a", 0.7421, 0.2404, 0.5018], ["Se", "1a", 0.1322, 0.6447, 0.7328], ["Se", "1a", 0.9236, 0.8591, 0.2698], ["S", "1a", 0.3499, 0.3689, 0.2528], ["S", "1a", 0.6189, 0.0925, 0.7507]], "relaxed_in": "r²SCAN+rVV10", "starting_structure": "a calculated one from the Open Quantum Materials Database"}, "ground_state": {"method": "r²SCAN+rVV10", "program": "our DFT code", "energy_above_hull_meV_per_atom": 18, "magnetic_order": "none"}, "notes_on_the_results": {"notes": ["VASP then ran HSE06 on five of the defect's structures and on the perfect cell, with the atoms held. Those are the states that were stable in r²SCAN or might become so, and the hybrid hasn't tested any other charge. The valence-band top is the perfect cell's highest level, moved by r²SCAN's step from its k-point to the true top, and the gap of 2.2 eV is HSE06's by our DFT code.", "As the Fermi level rises through the gap, the defect's charge goes from +2 to 0. (+2/0) lies 0.73 eV above the valence-band top and 1.45 eV below the conduction-band bottom. It takes more than one electron at once (negative U), and there the charge +1 lies 0.47 eV higher. No negative state was found to be stable in the gap (though the crossing (0/−1) lies only 0.31 eV inside the conduction band).", "Counting from the valence-band top, the study from r²SCAN+rVV10's energies, in the same gap, has (+2/0) at 0.56 eV.", "At a charge of +2, its nearest Zn (at first 2.46 Å away) moves about 0.6 Å outwards, and its 2 nearest In (at first 2.59 Å away) move about 0.7 Å outwards. At a charge of 0, its nearest Zn (at first 2.46 Å away) moves about 0.55 Å outwards, and its 2 nearest In (at first 2.59 Å away) move about 0.45 Å inwards."]}, "run_times": {"this_property": ["Our DFT code, r²SCAN single point (7 atoms, 4×4×4 k-mesh): 13 s on 4 vCPUs (AMD EPYC).", "Our DFT code, r²SCAN single point (7 atoms, 294 k-points): 16 s on 16 vCPUs (AMD EPYC).", "Our DFT code, r²SCAN single point with band energies (7 atoms, 4×4×4 k-mesh, bands at 202 k-points): 14 s on 16 vCPUs (AMD EPYC).", "Our DFT code, r²SCAN single point with band energies (7 atoms, 4×4×4 k-mesh, bands at 7 k-points): 12 s on 4 vCPUs (AMD EPYC).", "Our DFT code, HSE06 single point (7 atoms, 4×4×4 k-mesh): 50 s on 16 vCPUs (AMD EPYC).", "Our DFT code, r²SCAN single point with band energies (7 atoms, 150 k-points, bands at 4 k-points): 27 s on 4 vCPUs (Intel Xeon).", "Our DFT code, r²SCAN DFPT Γ-point phonons, permittivity and Born charges with their ground state (7 atoms, 96 k-points, 294-point k-mesh for the density and further k-points of its own for the field's response): 85 s on 16 vCPUs (AMD EPYC).", "pydefect, finite-size charge corrections, 19 runs: 2 to 3 s each on 4 vCPUs (Intel Xeon), summing to 43 s.", "Its runs, timed or not, include those on the perfect crystal, and the semilocal search for the defect's structures."]}}